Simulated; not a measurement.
{"formula": "Er2Mn3Si5", "space_group": "P4/mnc", "property": "optical response and colour of a metal", "method": {"name": "r²SCAN", "program": "our DFT code", "known_error": "In our tests on 21 metals, its reflectance near 633 nm missed the measured one by 4 percentage points in the median, but by 19 to 28 in copper, TiN and AuAl₂, and in an earlier test by 38 in VN."}, "notes": ["The spectrum is that of independent particles, without local fields or spin–orbit coupling. The free electrons' damping isn't calculated, but taken as 0.1 eV. The transitions between bands are smeared by 0.1 eV, and their lifetimes, which would smooth peaks and dips, are left out.", "A reflectance is a flat surface's at normal incidence, and the colour is that of its mirror reflection in daylight. They and ε are means over polarisations. The film is free-standing and has that mean ε, and the sunlight is AM1.5G. The sphere is far smaller than the wavelength, and a value for a range is a mean over photon energy.", "These are the figures of the magnetic order that is given, and can change much with that order. The plasma energy and colour can be far off if the moments are false. Its magnetic order, with its orbitals, has less symmetry than the structure, and so adds to any difference between polarisations. Domains, or warmth, would average that part out. The 4f electrons of Er are held in the core, so every transition from or to them is missing.", "The lowest plasmon is taken as the first energy at which ε₁ rises through zero with an ε₂ under 2, or under 5 if that zero is sharp. The strongest peak of energy loss can lie far higher. Over 8 eV ε₁ often grazes zero, so the plasmon can be many eV wide, and another zero could have counted. Its energy hasn't been tested against measurement.", "The remaining notes are on the crystal's structure and ground state.", "Er is calculated as trivalent, with its 4f electrons held in the core, so their moment and levels are left out. Its PAW file is pslibrary's, regenerated with an added f projector that was set by agreement with VASP.", "r²SCAN can give a metal moments that are too large, or that the real one lacks, and can choose the wrong order."], "caution": "The crystal's structure or ground state is in some doubt; see the notes after the results.", "structure": {"cell": {"a": 10.553, "c": 5.455}, "sites": [["Er", "8h", 0.0742, 0.24, 0], ["Mn", "4d", 0, 0.5, 0.25], ["Mn", "8h", 0.3612, 0.618, 0], ["Si", "4e", 0, 0, 0.2258], ["Si", "8g", 0.1755, 0.6755, 0.25], ["Si", "8h", 0.1827, 0.4785, 0]], "relaxed_in": "r²SCAN", "starting_structure": "a measured one from the Crystallography Open Database"}, "values": {"unscreened_plasma_energy_of_free_electrons_eV": 1.73, "least_unscreened_plasma_energy_over_polarisations_eV": 1.3, "polarisation_of_plasmon_and_onset": "along c", "lowest_plasmon_eV": 18.33, "interband_onset_eV": null, "reflectance_percent": {"450 nm": 47, "550 nm": 49, "633 nm": 49, "650 nm": 49}, "permittivity_at_633_nm": {"ε1": 7.5, "ε2": 20}, "interband_ε2": {"0.5 eV": 46, "0.75 eV": 33, "1 eV": 31, "1.25 eV": 27, "1.5 eV": 23, "2 eV": 20, "3 eV": 15, "5 eV": 11}, "colour_CIELAB": {"L*": 75, "a*": 0, "b*": 1, "C*": 1}, "sunlight_absorbed_by_an_opaque_piece_percent": 48, "daylight_through_a_10_nm_film_percent": 23, "width_of_hyperbolic_range_eV": 0.0, "absorption_of_a_small_sphere_in_water_um2_per_um3": {"400 to 700 nm": 12, "700 to 1350 nm": 4.8}, "mean_interband_ε2_from_800_to_2500_nm": 31}, "ground_state": {"method": "r²SCAN", "program": "our DFT code", "energy_above_hull_meV_per_atom": 0, "magnetic_order_without_4f_moments": "ferrimagnetic", "kind_of_order_is_decided_in_this_method": false}, "notes_on_the_results": {"notes": ["The free electrons' plasma energy is 1.73 eV (1.3 across c and 2.4 along c). The plasmon is given for light polarised along c, where the crystal conducts best. That polarisation's ε₁ first rises through zero at 0.68 eV, but with an ε₂ of 41 that is too damped to count as a plasmon. The lowest zero that is sharp, or has little loss, is the plasmon at 18.33 eV.", "For light polarised along c, the ε₂ of the transitions between bands is already over 1 at 0.3 eV, the lowest energy that is looked at, so no onset is given. A clear window, in which it stays under 1 just above the plasmon, is looked for only where the plasmon lies under 5 eV.", "At 633 nm, depending on the polarisation, it reflects 48% across c and 52% along c, a contrast of 4 points.", "The absorption of a small sphere of it in water has no strong, clear peak between 0.5 and 5 eV, but rises to 43 μm² per μm³ by 5 eV. The sphere's plasmon needs ε₁ near −3.5 and a small ε₂.", "From 0.3 eV, the lowest energy that is looked at, to 0.68 eV, ε₁ is negative for one polarisation and positive for another, and that is the widest of several such stretches. But to count as hyperbolic it has to be larger in size than ε₂ in both, and no such range is 0.05 eV wide. Within that stretch it comes nearest at 0.45 eV, where ε is 14 + 48i across c and −19 + 63i along c.", "The remaining notes are on the crystal's structure and ground state.", "Learned potentials relaxed some other structures of this formula and put them higher, and DFT didn't calculate them, so one may still be lower.", "The magnetic order is undecided, since the lowest states are too close to rank with confidence.", "In its magnetic order, a distortion shifts atoms by up to 0.06 Å, which is averaged out in the structure that is given."]}, "run_times": {"this_property": ["Our DFT code, r²SCAN single point with independent-particle optics (40 atoms, 192 k-points, 96-point k-mesh for the optics, 463 bands, k·p interpolation between the k-points, spin-polarised): 9.8 min on 16 vCPUs (Intel Xeon)."]}}